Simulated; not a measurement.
{"title": "Diffusion of Os through IrAl, by Ir vacancies", "series": ["Guests in IrAl, on the Ir site", "Os in intermetallic compounds, on a host atom's site"], "method": "Plane-wave PAW DFT in our DFT code, in a neutral periodic cell of the ideal crystal, of fixed size, at 0 K, with no zero-point energy or spin–orbit coupling. The learned potential PET-OMat-S 1.0 proposed starting structures, and gives none of the values. r²SCAN relaxed them with quicker settings: a 2×2×2 k-mesh, a smearing of 0.2 eV, coarser grids, larger cores for a host's late metals, and plane waves that fade out around 390 eV. r²SCAN's energies are single points at those structures, on a 5×5×5 mesh (interpolated from a coarser one) with that cutoff at 570 eV and a search for lower electronic and magnetic states, and are extrapolated from a smearing of 0.1 eV to none. PBEsol, RPBE and optB86b-vdW gave single points on the coarse mesh, with spin only where r²SCAN has moments and with those structures stretched to each one's own lattice, and take r²SCAN's correction for the mesh.", "search": "The potential found 7 forms and tried 56 paths between them. r²SCAN then made 8 relaxations, screened the saddles that could matter by single points, and made 4 climbing-image elastic bands, from bent starts. No saddle's vibrations were calculated. The search allows one vacancy, within 5.4 Å of the guest, and at most one host atom on a wrong site, so it leaves out clusters of vacancies. This is diffusion through the perfect lattice, while in a real film grain boundaries are often much faster.", "definitions": "The migration barrier is the highest saddle of the lowest path found on which the guest can travel without end, over the defect's lowest form. The pair has to travel as a whole, so the vacancy must also get round the guest, or leave it and come back. A binding energy is positive where the two attract. The activation energies are the highest saddle over the lone guest on its site, with and without the cost of making the vacancy, and hold at low temperature while few guests are paired. But where a vacancy costs less than the binding energy, most guests on these sites are paired in equilibrium, so the one with equilibrium vacancies counts from the pair, and equals the migration barrier. Clusters aren't allowed for. A guest that prefers another sort of site has to pay that difference too. A removed host atom joins its own pure element (face-centred cubic Ir; face-centred cubic Al), so energies for different sites aren't for one equilibrium. A relaxation volume is by how much the defect would swell a free crystal, and directions are on the conventional cell's three axes.", "known_errors": "Against measurements, the main method's activation energies with equilibrium vacancies, taken at a pure element's chemical potential or midway between the two and not at these records' narrower limits, were 51% off on average (2.25 eV, and at worst 101% too high, for Mo in MoSi₂) for 10 cases in TiC, ZrC, NbC, NiAl, MoSi₂, TiSi₂, CoSi₂ and TiN, and 9 were too high. That misses our mark for the values. The other functionals erred alike. The cell's size and the search's limits explain a part. The rest, which wasn't tested, is probably that real samples are off stoichiometry, and diffuse by clusters of defects or along boundaries. So diffusion in a real film may be many decades faster. The barrier wasn't checked apart from the other terms. In tests, a final mesh 1.6 times as dense moved 9 barriers by 0.01 eV on average (0.4% of their size, and 0.03 eV at most), and 21 vacancies' formation energies by 0.03 eV on average (1.4% of their size, and 0.13 eV at most). Cells of twice the size moved 14 barriers by 0.09 eV on average (3.0% of their size, and 0.39 eV at most), and 12 vacancies' formation energies by 0.07 eV on average (2.3% of their size, and 0.29 eV at most). VASP in our DFT code's place moved 7 barriers by 0.01 eV on average (0.3% of their size, and 0.02 eV at most), and 4 vacancies' formation energies by 0.01 eV on average (0.3% of their size, and 0.02 eV at most). The search can miss a lower path or form. Of 53 routes that a test searched again, twice as hard and with other potentials, 4 ended with a saddle or a resting form over 0.1 eV lower, and 2 with one that much higher, by up to 23% of the barrier. Binding energies are less sure in proportion. The denser mesh moved 7 of them by 0.03 eV on average (9% of their size, and 0.06 eV at most), and the larger cells moved 10 by 0.04 eV (10%, and 0.14 eV at most).", "doubts": ["Some of these results are doubtful; see the notes after them."], "host": {"name": "IrAl", "structure": "CsCl type", "space_group": "Pm-3m (221)", "r²SCAN lattice constants, Å": [2.994, 2.994, 2.994], "r²SCAN bulk modulus, GPa": 250, "supercell": "108 sites, at least 12.7 Å from their images", "formation energy, eV per atom": {"r²SCAN": -1.04, "PBEsol": -0.93, "RPBE": -0.92, "optB86b-vdW": -0.93}, "r²SCAN mean Bader charges, e": {"Ir": -2.33, "Al": 2.33}}, "values": {"migration barrier, eV": {"r²SCAN": 6.14, "PBEsol": 5.66, "RPBE": 5.33, "optB86b-vdW": 5.52}, "vacancy's formation energy, eV": {"against pure Ir": {"r²SCAN": 0.61, "PBEsol": 0.62, "RPBE": 0.56, "optB86b-vdW": 0.57}}, "binding energy of the lowest pair, eV": {"r²SCAN": -0.1, "PBEsol": -0.07, "RPBE": -0.06, "optB86b-vdW": -0.06}, "activation energy at a fixed concentration of vacancies, eV": {"r²SCAN": 6.23, "PBEsol": 5.72, "RPBE": 5.39, "optB86b-vdW": 5.58}, "r²SCAN binding energy of a pair 5.19 Å apart, eV": -0.1, "the path's highest hop that moves the guest": {"in which": "the guest moves 2.77 Å and an atom of Al moves 2.74 Å", "its top over the lowest pair, eV": {"r²SCAN": 5.44, "PBEsol": 5.03, "RPBE": 4.75, "optB86b-vdW": 4.91}}, "directions": "That barrier is for travel in all three dimensions.", "agreement": "r²SCAN, PBEsol, RPBE and optB86b-vdW put the migration barrier from 5.33 to 6.14 eV, a spread of 13% of r²SCAN's value."}, "rates": {"about": "Each is log₁₀ of a rate in s⁻¹, as ν exp(−E/kT) with that functional's energy. ν is 3.9 THz, the frequency in a sine-shaped well of the limiting hop's r²SCAN height, length and mass. That leaves out the entropy and the number of equivalent hops, which can add two or more decades, and an error of 0.1 eV is 0.75 decades at 400 °C.", "one pair's passages over the highest saddle": {"100 °C": {"r²SCAN": -70.3, "PBEsol": -63.8, "RPBE": -59.4, "optB86b-vdW": -62.0}, "400 °C": {"r²SCAN": -33.4, "PBEsol": -29.8, "RPBE": -27.3, "optB86b-vdW": -28.8}, "800 °C": {"r²SCAN": -16.2, "PBEsol": -14.0, "RPBE": -12.4, "optB86b-vdW": -13.4}}}, "the lowest form, in r²SCAN": {"form": "The guest is on a site of Ir, 0.01 Å from its centre. Empty site: Ir (5.2 Å from the guest).", "guest's nearest atoms' distances, Å": {"Al": [2.57, 2.57, 2.57, 2.58, 2.58, 2.58, 2.58, 2.67], "Ir": [3.0, 3.01, 3.01, 3.02, 3.02, 3.02]}, "guest's Bader charge, e": -2.4, "guest's Bader volume, Å³": 23.3, "guest's moment, μB": 0.0, "relaxation volume, Å³": -6.3, "atoms around the guest (x y z from it, Å)": "Al 1.48 1.48 1.48; Al -1.48 -1.49 1.48; Al -1.48 1.48 -1.49; Al 1.49 -1.49 1.48; Al 1.49 1.48 -1.49; Al -1.48 -1.49 -1.49; Al 1.49 -1.49 -1.49; Al -1.55 1.54 1.54; Ir 0.00 0.00 3.00; Ir 0.00 3.01 0.00; Ir -3.01 -0.01 -0.01; Ir 3.02 -0.01 0.00; Ir 0.01 -3.02 -0.01; Ir 0.00 0.00 -3.02"}, "the highest saddle, in r²SCAN": {"on a hop in which": "an atom of Al moves 2.48 Å and an atom of Al moves 2.48 Å", "guest's nearest atoms' distances, Å": {"Al": [2.33, 2.46, 2.69, 2.69], "Ir": [2.6, 2.7, 2.7, 2.73, 2.73, 2.81]}, "guest's Bader charge, e": -1.72, "guest's Bader volume, Å³": 21.1, "guest's moment, μB": 0.0, "relaxation volume, Å³": 2.0, "atoms around the guest (x y z from it, Å)": "Al 0.84 -2.01 0.84; Al -1.05 -1.95 -1.05; Ir 1.37 1.72 1.39; Al 2.68 -0.01 -0.09; Al -0.10 -0.02 2.69; Ir 1.36 1.60 -1.70; Ir -1.69 1.60 1.36; Ir 1.41 -1.51 -1.79; Ir -1.78 -1.51 1.42; Ir -1.64 1.59 -1.64; Al -0.21 -0.01 -3.04; Al -3.04 -0.01 -0.20; Al -0.16 3.06 -0.15"}, "path": {"about": "Energies here are r²SCAN's with the quicker settings, over form A, which is the lowest with the final ones. These hops can be repeated without end, and each round advances the guest by 2.12 Å along [0 1 -1] on average.", "forms": {"A": {"energy, eV": 0.0, "form": "The guest is on a site of Ir, 0.01 Å from its centre. Empty site: Ir (5.2 Å from the guest)."}, "B": {"energy, eV": 0.01, "form": "The guest is on a site of Ir, 0.01 Å from its centre. Empty site: Ir (4.2 Å from the guest)."}, "C": {"energy, eV": 5.09, "form": "The guest is on a site of Al, 0.52 Å from its centre. Empty or shared site: Ir (2.8 Å from the guest). An atom of Al (2.3 Å from the guest) stands on a site of Ir."}}, "hops": [{"from": "A", "to": "B", "in which": "an atom of Ir moves 3.05 Å", "top, eV": 5.18}, {"from": "B", "to": "C", "in which": "the guest moves 2.77 Å and an atom of Al moves 2.74 Å", "top, eV": 5.41}, {"from": "C", "to": "C", "in which": "an atom of Al moves 2.48 Å and an atom of Al moves 2.48 Å", "top, eV": 6.14}, {"from": "C", "to": "B", "in which": "the guest moves 2.77 Å and an atom of Al moves 2.74 Å", "top, eV": 5.41}, {"from": "B", "to": "A", "in which": "an atom of Ir moves 3.05 Å", "top, eV": 5.18}]}, "notes_on_the_results": {"doubts": ["In r²SCAN this ideal crystal would gain by forming vacancies at any chemical potentials, so a real one probably differs from it, and nothing is given for an equilibrium.", "A host atom's hop limits the path, and atoms can take wrong sites well under its top. Cycles with two host atoms on wrong sites weren't tried, so the barrier is an upper bound."]}, "run_times": ["r²SCAN relaxation of the perfect supercell, in our DFT code (108 atoms): 48 s on 16 vCPUs (AMD EPYC).", "r²SCAN single points at the full cutoff, on the fine mesh with a search for lower electronic states, and on the coarse mesh, in our DFT code, 8 runs (107 to 108 atoms): 34 to 63 s each on one H100.", "single points in PBEsol, RPBE, optB86b-vdW, in our DFT code, 4 runs (107 to 108 atoms): 10 to 41 s each on one H100.", "relaxations of a reference crystal or molecule in each functional, in our DFT code, 8 runs (1 to 2 atoms): 6 to 20 s each on 8 vCPUs (AMD EPYC).", "a search for forms and paths with the learned potential PET-OMat-S 1.0, which only proposes structures (107 atoms): 532 s on 8 vCPUs (Intel Xeon).", "a stretch of the search for the lowest path, which is many r²SCAN relaxations and elastic bands, in our DFT code (107 atoms): 120 s on one H100.", "a search for single sites' forms with the learned potential PET-OMat-S 1.0, which only proposes structures, 2 runs (107 to 108 atoms): 46 to 259 s each on 4 vCPUs (AMD EPYC, Intel Xeon).", "r²SCAN relaxations of one site, in our DFT code, 2 runs (107 to 108 atoms): 35 to 92 s each on 8 vCPUs (AMD EPYC, AMD EPYC 9755)."]}